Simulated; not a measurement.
{"formula": "AgAu5Zn6", "space_group": "Cmmm", "property": "optical response and colour of a metal", "method": {"name": "r²SCAN", "program": "dft", "known_error": "In our tests on 21 metals, its reflectance near 633 nm missed the measured one by 4 percentage points in the median, but by 19 to 28 in copper, TiN and AuAl₂, and in an earlier test by 38 in VN."}, "notes": ["The spectrum is that of independent particles, without local fields or spin–orbit coupling. The free electrons' damping isn't calculated, but taken as 0.1 eV. The transitions between bands are smeared by 0.1 eV, and their lifetimes, which would smooth peaks and dips, are left out.", "A reflectance is a flat surface's at normal incidence, and the colour is that of its mirror reflection in daylight. They and ε are means over polarisations. The film is free-standing and has that mean ε, and the sunlight is AM1.5G. The sphere is far smaller than the wavelength, and a value for a range is a mean over photon energy. The dip is the lowest clear local minimum from 390 to 750 nm, and its place is only rough.", "r²SCAN puts the filled d bands of Au too high, so any transitions from them begin too low, in a true metal by some tenths of an eV.", "The lowest plasmon is taken as the first energy at which ε₁ rises through zero with an ε₂ under 2, or under 5 if that zero is sharp. The strongest peak of energy loss can lie far higher. Over 8 eV ε₁ often grazes zero, so the plasmon can be many eV wide, and another zero could have counted. Its energy hasn't been tested against measurement."], "structure": {"cell": {"a": 4.412, "b": 13.269, "c": 6.399}, "sites": [["Ag", "2a", 0, 0, 0], ["Au", "2d", 0, 0, 0.5], ["Au", "4i", 0, 0.3415, 0], ["Au", "4j", 0, 0.3312, 0.5], ["Zn", "4l", 0, 0.5, 0.26], ["Zn", "8n", 0, 0.1691, 0.246]], "relaxed_in": "r²SCAN", "starting_structure": "a calculated one from the Alexandria database"}, "values": {"unscreened_plasma_energy_of_free_electrons_eV": 8.75, "least_unscreened_plasma_energy_over_polarisations_eV": 8.62, "polarisation_of_plasmon_and_onset": "none, as they are those of the mean ε", "lowest_plasmon_eV": 11.47, "interband_onset_eV": null, "reflectance_percent": {"450 nm": 66, "550 nm": 65, "633 nm": 73, "650 nm": 75}, "permittivity_at_633_nm": {"ε1": -12, "ε2": 10}, "dip_in_reflectance": {"wavelength_nm": 410, "reflectance_percent": 64}, "interband_ε2": {"0.5 eV": 52, "0.75 eV": 22, "1 eV": 9.4, "1.25 eV": 5.6, "1.5 eV": 4.1, "2 eV": 9.8, "3 eV": 9.7, "5 eV": 3.4}, "plasmonic_quality_−ε1/ε2_at_633_nm": 1.2, "colour_CIELAB": {"L*": 85, "a*": 4, "b*": 1, "C*": 4}, "sunlight_absorbed_by_an_opaque_piece_percent": 18, "daylight_through_a_10_nm_film_percent": 30, "width_of_hyperbolic_range_eV": 0.0, "absorption_of_a_small_sphere_in_water_um2_per_um3": {"400 to 700 nm": 17, "700 to 1350 nm": 1.2}, "mean_interband_ε2_from_800_to_2500_nm": 15}, "ground_state": {"method": "r²SCAN", "program": "dft", "energy_above_hull_meV_per_atom": 8, "magnetic_order": "none"}, "notes_on_the_results": {"notes": ["The free electrons' plasma energy is 8.75 eV (8.9 along a, 8.6 along b and 8.7 along c). The mean ε₁ first rises through zero at 6.52 eV, but with an ε₂ of 3.2 that is too damped to count as a plasmon. With such a loss a zero counts only if its width is under a fifth of its energy, and this one's width is more than that energy. The lowest zero that is sharp, or has little loss, is the plasmon at 11.47 eV.", "Up to 8 eV, the mean ε₂ of the transitions between bands has a local peak of 13 at 2.4 eV. It is already over 1 at 0.3 eV, the lowest energy that is looked at, so no onset is given. A clear window, in which it stays under 1 just above the plasmon, is looked for only where the plasmon lies under 5 eV.", "At 633 nm, depending on the polarisation, it reflects 76% along a, 72% along b and 70% along c, a contrast of 5 points by the unrounded values.", "Between 0.5 and 5 eV, a small sphere of it in water absorbs with its most prominent peak at 4.85 eV, where its cross-section for each volume is 131 μm² per μm³ and ε is −2.4 + 3.4i. The sphere's plasmon needs ε₁ near −3.5 and a small ε₂.", "From 6.42 eV to 6.57 eV, ε₁ is negative for one polarisation and positive for another. But to count as hyperbolic it has to be larger in size than ε₂ in both, and no such range is 0.05 eV wide. Within that stretch it comes nearest at 6.53 eV, where ε is 0.01 + 3.2i along a, 0.04 + 3.2i along b and −0.04 + 3.1i along c.", "The remaining notes are on the crystal's structure and ground state.", "The crystal's relaxation began in space group C2/m with 12 atoms in the primitive cell, and ended within 0.03 Å of the higher symmetry of space group Cmmm."]}, "run_times": {"this_property": ["r²SCAN single point with independent-particle optics (12 atoms, 320 k-points, 80-point k-mesh for the optics, 153 bands, k·p interpolation between the k-points): 2.0 min on 4 vCPUs (AMD EPYC)."]}}